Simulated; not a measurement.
{"formula": "MgGeTeO6", "space_group": "P-31c", "property": "point defect", "of": {"defect": "Te on Ge's site"}, "method": {"name": "r²SCAN supercell at one k-point, searched from several starting structures in PBEsol, relaxed in VASP, given its energies by single points in our DFT code, corrected for its size, and set against HSE06's band edges", "program": "VASP 6.6.1 for the supercells' structures, with our DFT code for their energies, our DFT code for the band edges and the permittivity, and pydefect 0.10.1 for the correction", "known_error": "This sort of defect wasn't checked systematically, but donors' levels deeper than 0.1 eV were 0.4 eV from measured ones on average, and anion vacancies' 0.6 eV; formation energies were 0.5 eV off for Schottky and Frenkel pairs, nearly all in halides, and a like calculation of neutral oxygen vacancies was 0.8 eV off. All those tests but the oxygen vacancies' had VASP's energies for the supercells, and not our DFT code's. The cells weren't relaxed again in our DFT code, which would usually change the energies only slightly. A capture's relaxation and emission peak are more sensitive to that."}, "notes": ["Charges from +2 to 0 were calculated, in a supercell of 72 atoms whose images lie 9.9 Å apart. There, at one mean-value k-point, away from Γ, VASP relaxed ten defect structures with PBEsol, and then, with r²SCAN, the best at each charge that the defect held. A relaxation stops, often at its first step in the second functional, once it is predicted to gain under 4 meV more in the first or 8 meV in the second, and that gain is counted. One that runs out of steps may have up to 50 meV left. The size correction (after Kumagai and Oba) uses a static permittivity of 7.8 to 10.6 by axis.", "The remaining notes are on the crystal's structure and ground state.", "The gap in r²SCAN is typically 20 to 30% too narrow, by our tests."], "caution": "Some of these results are doubtful; see the notes after them.", "values": {"host_band_gap_eV": 4.73, "stable_charges": [2, 1, 0], "further_charges_may_be_stable": true, "transition_levels": [{"charges": "+2/+1", "above_valence_band_eV": 3.25, "below_conduction_band_eV": 1.48}, {"charges": "+1/0", "above_valence_band_eV": 3.28, "below_conduction_band_eV": 1.45}], "formation_energy_with_fermi_level_at_valence_band_top_eV": {"+2": -3.51, "+1": -0.26, "0": 3.02}, "formation_energy_with_fermi_level_in_mid_gap_eV": 1.22, "growth_for_these_energies": {"chemical_potentials_from_elements_at_0_K_eV": {"Te": -1.3, "Ge": -3.44}, "in_equilibrium_with": ["solid GeO₂ from the Materials Project", "solid Mg₃TeO₆ from the Materials Project", "solid Mg₂Te₃O₈ from the Materials Project"]}, "unpaired_electrons": {"+2": 0, "+1": 1, "0": 0}, "capture_of_a_carrier": {"charge_before": 1, "captures": "hole", "zero_phonon_line_eV": 3.25, "relaxation_energy_eV": null, "mean_phonon_energy_meV": null, "huang_rhys_factor": null, "classical_barrier_to_nonradiative_capture_eV": null, "emission_peak_if_radiative_eV": null, "emission_width_at_300_K_eV": null}}, "structure": {"cell": {"a": 4.969, "c": 9.096}, "sites": [["Mg", "2b", 0, 0, 0], ["Ge", "2c", "1/3", "2/3", 0.25], ["Te", "2d", "2/3", "1/3", 0.25], ["O", "12i", 0.0045, 0.359, 0.1354]], "relaxed_in": "r²SCAN", "starting_structure": "a calculated one from the Alexandria database"}, "ground_state": {"method": "r²SCAN", "program": "our DFT code", "energy_above_hull_meV_per_atom": 0, "magnetic_order": "none"}, "notes_on_the_results": {"notes": ["Aligned by the mean electrostatic potential, HSE06's valence-band top lies 0.92 eV below r²SCAN's, and its conduction-band bottom 0.32 eV above r²SCAN's, whose gap is 3.49 eV with the supercell's settings. These values leave out spin–orbit coupling, which hardly changes the ground state's gap. Unless it is said below, a deep level stays put while those edges move, so its depth changes by that edge's shift.", "The formation energies and levels are from single points in our DFT code with r²SCAN, at the same k-point, on the structures that VASP relaxed: the perfect cell's and the defect's at charges of +2, +1 and 0. The elements' energies are our DFT code's too, as the chemical potentials are. The structures, the spins, the orbitals that decide which states count and the relaxation that follows a capture are VASP's. So are r²SCAN's own gap and band edges above, and the energy by which the perfect crystal traps a carrier, which therefore compares only roughly with the energies here.", "At a charge of +2, it has 6 O at 1.92 Å, where Ge had 6 O at 1.90 Å. At a charge of +1, with one unpaired electron and 93% of the atoms' spin on one Te and six O, it has 6 O at 2.03 Å, where Ge had 6 O at 1.90 Å. At a charge of 0, it has 6 O at 2.13 Å, where Ge had 6 O at 1.90 Å.", "By these energies the crystal can't form from O₂ at 1000 K and 1 bar (−1.10 eV for O), so the growth that needs the least of that gas is taken, whether or not it is the best.", "At a charge of +1 the defect can capture a hole from the valence-band top, which frees 3.25 eV. The energy that the atoms then give to phonons is too sensitive to the small forces that were left on the initial structure, so it isn't given, and nor is what follows from it. Any error in HSE06's gap passes into these energies. The hole is taken from its band's edge, though by this method it first traps itself in this crystal, by 0.76 eV, which would lower the zero-phonon line by as much.", "No run was made at a negative charge, since the search stops where PBEsol shows no level of the defect's own for more electrons, so such a state isn't ruled out.", "With the Fermi level less than 1.75 eV above the valence-band top its energy is below zero, so it would form until it had pushed the Fermi level back.", "The charge +1 is stable by only 0.02 eV, which is within this method's error, so it may not be stable at all. Only the nearest neighbours are listed, so longer bonds may be left out. HSE06 often makes so wide a gap too narrow, by a few tenths of an eV or, in the widest, by over 2 eV, so levels may lie further from one edge or both than is given, and one just inside the true gap may be missed. The edges' error also passes into the formation energies of charged states, and of those with a shallow or localised carrier."]}, "run_times": {"this_property": ["Our DFT code, r²SCAN single point (18 atoms, 75 k-points): 8 s on 4 vCPUs (Intel Xeon Platinum 8488C).", "Our DFT code, HSE06 single point with band energies (18 atoms, 32 k-points, bands at 3 k-points): 45 s on 16 vCPUs (Intel Xeon Platinum 8488C).", "Our DFT code, r²SCAN single point with band energies (18 atoms, 144 k-points, bands at 4 k-points): 15 s on 4 vCPUs (Intel Xeon 6975P-C).", "Our DFT code, r²SCAN DFPT Γ-point phonons, permittivity and Born charges with their ground state (18 atoms, 75 k-points, further k-points of its own for the field's response): 29 s on 16 vCPUs (AMD EPYC).", "pydefect, finite-size charge corrections, 10 runs: 2 to 3 s each on 4 vCPUs (Intel Xeon), summing to 21 s.", "Our DFT code, r²SCAN single point, 4 runs (72 atoms, 1 k-point): from 28 s to 73 s (spin-polarised, charged cell) on 4 vCPUs (Intel Xeon), summing to 2.9 min.", "Its runs, timed or not, include those on the perfect crystal, and any on an element, but not those behind its hull of competing phases."]}}